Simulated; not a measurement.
{"film": "amorphous In–Ga oxide (In:Ga = 1:2)", "defect": "one added H", "method": "Plane-wave PAW DFT in VASP 6.6.1, with the potentials In_d, Ga_d_GW, Zn, O and H, at 450 eV, in a periodic amorphous cell of about 72 metal atoms, made self-consistent at the one k-point (¼, ¼, ¼). Each run begins with a rough one in PBEsol, which in a charged cell gives a BRMIX warning, as it starts from neutral atoms. Every run is a single point at a structure that r²SCAN relaxed in our DFT code, in a cell that a learned potential had quenched. A defect's structure is a minimum from a search about one site. It needn't be the lowest there, nor its charge the stable one. The cell has one defect for about 100 O, and a uniform background cancels any charge. Its O are matched to the perfect film's by the least movement, which also names any vacant site, and a distance from the defect is from the nearest of that site and its H. r²SCAN and LAK are meta-GGAs, and HSE06 is a screened hybrid. A quadrupole coupling, as NMR sees it, is C_Q = eQV_zz/h, where V_zz is the largest principal value in size of the electric field gradient at the nucleus, with the atoms at rest and no spin. η is that tensor's asymmetry, from 0 to 1, and near 1 the sign of C_Q means little. Q is 2.85783 for ²H, −25.58 for ¹⁷O, 772 for ¹¹⁵In, 107 for ⁷¹Ga and 122 for ⁶⁷Zn, in mb (Pyykkö, Mol. Phys. 116, 1328, 2018), the last good to 8%. The cores are frozen, so their polarisation is left out. The atoms described are any H, any hydroxyl's O, the nearest metal to any H on metal and, where electrons are trapped, the nearby metal or pair of metals whose spheres gain most s electrons in r²SCAN. Beside an H, those must also match the metals that hold the electrons in our DFT code. If that leaves no O or no metal, the most changed one is added, which is that within 4 Å whose 1s level the defect moves most, up or down. In, Ga and Zn count as bonded to O within 2.65, 2.35 and 2.5 Å, and to H within 2.45, 2.2 and 2.25, and H to O within 1.3.", "film's_making": "The film is modelled by 8 cubic, periodic and stoichiometric cells of 180 atoms, with no surface and no hydrogen of their own. A learned potential cooled each from a melt, at 10 K/ps from 1,900 to 700 K, at no pressure. r²SCAN relaxed the cells to zero pressure, though a cube keeps a shear stress of about 1 GPa, and aged them: it put a vacancy (neutral, and +2) or a proton at each O, or a hydride beside each metal atom, relaxed, undid that and relaxed again, and kept any form that was over 0.04 eV lower with no O–O or metal–metal bond. A wider search can still find lower ones. A sputtered or ALD film isn't made so, and its structure may differ.", "known_errors": "Against PySCF's r²SCAN with all electrons in 11 small molecules, the gradients at In, Ga and Zn were on average 10 to 12% too small with the usual potentials, and 2 to 4% with semicore ones, which free the next s and p shells. With either they were about 4% too small at O, and 3% too large at H. In four cells of amorphous InGaZnO₄, semicore potentials raised In's by 10%, Ga's by 9% and Zn's by 4%. No value here is corrected for that. In five defects' cells with the usual potentials, a cutoff of 600 eV or four k-points moved an element's in r²SCAN by under 1% on average. No larger cell was tried, and no second code has repeated a film.", "lab_check": "Against seven measured couplings of Zn, Ga and O in crystalline oxides and hydroxides, r²SCAN's median miss was 20%, which misses our bar of 15%, LAK's 20% and HSE06's 18%. r²SCAN's were 20 to 26% too small at three Ga, 43% at the one Zn, and up to 17% too large at three O. With semicore potentials, which we tried afterwards, its median miss was 18%. We found none at In or H, or in a film.", "series": "Quadrupole couplings: added H atoms in amorphous In–Ga oxide (In:Ga = 1:2)", "cell": {"name": "cell 1, site 140", "atoms_with_no_defect": "In24 Ga48 O108", "side_Å": 13.02, "film's_density_g/cm³": 5.82}, "charge": "+1", "hydrogen_is": "a hydroxyl", "atoms_within_4_Å_of_the_defect_or_described_below,_by_their_numbers_in_this_cell,_xyz_in_Å": "H 180: 0.00 0.00 0.00; O 78: 0.26 0.34 0.87; O 109: -0.26 -1.24 -1.50; Ga 55: -1.02 -0.28 2.17; O 114: 0.25 2.13 -1.10; Ga 47: -0.06 2.35 0.69; O 158: -2.22 -1.08 0.86; Ga 40: -1.56 -2.16 -0.45; Ga 59: 1.59 -1.85 -1.33; Ga 29: 1.93 1.55 -1.62; O 111: -1.73 1.97 1.51; O 76: 2.68 -0.25 -1.46; O 97: 2.24 -2.12 0.41; O 131: 0.12 -1.77 2.68; Ga 60: -0.04 -0.41 -3.26; Ga 33: 1.94 -1.59 2.17; O 147: -0.54 -3.44 0.47; O 151: 1.32 2.75 1.88; O 89: -1.36 1.15 -3.26; O 113: 1.33 0.90 -3.36; O 140: -0.38 0.70 3.68; O 145: 3.20 1.98 -0.34; O 138: 2.44 -0.02 2.94", "about_this_form": ["The film doesn't go back once this defect is undone, so its changes include a lasting rearrangement."], "nuclei": [{"nucleus": "²H of atom 180", "is": "a hydroxyl's H", "neighbours_(and_how_many_O_each_metal_has)": "nearest O at 0.973 and 1.97 Å; its O has Ga at 1.92 Å (5 O), Ga at 2.04 Å (5 O)", "C_Q_MHz": {"r²SCAN": 0.268, "LAK": 0.267, "HSE06": 0.269}, "η": {"r²SCAN": 0.05, "LAK": 0.06, "HSE06": 0.05}}, {"nucleus": "¹⁷O of atom 78", "is": "a hydroxyl's O", "neighbours_(and_how_many_O_each_metal_has)": "Ga at 1.92 Å (5 O), Ga at 2.04 Å (5 O); H at 0.973 Å", "from_the_defect_Å": 0.97, "in_the_perfect_film": "Ga at 1.84 Å (5 O), Ga at 1.93 Å (5 O), Ga at 2.07 Å (5 O)", "moved_from_there_Å": 0.43, "in_the_perfect_film_in_r²SCAN": {"C_Q_MHz": -5.77, "η": 0.82}, "C_Q_MHz": {"r²SCAN": -6.06, "LAK": -6.29, "HSE06": -6.1}, "η": {"r²SCAN": 0.61, "LAK": 0.54, "HSE06": 0.63}}, {"nucleus": "⁷¹Ga of atom 55", "is": "the most changed metal within 4 Å", "neighbours": "O at 1.91, 1.92, 1.94, 1.95 and 1.99 Å; nearest metal Ga at 2.92 Å", "from_the_defect_Å": 2.41, "in_the_perfect_film": "O at 1.84, 1.89, 1.89, 1.96 and 2.27 Å; nearest metal Ga at 2.93 Å", "moved_from_there_Å": 0.5, "in_the_perfect_film_in_r²SCAN": {"C_Q_MHz": 15.8, "η": 0.61}, "C_Q_MHz": {"r²SCAN": 19.7, "LAK": 20.0, "HSE06": 20.3}, "η": {"r²SCAN": 0.25, "LAK": 0.25, "HSE06": 0.25}}], "other_atoms_within_4_Å": {"columns": "the atom (and its neighbours), its distance from the defect in Å, C_Q in MHz in the perfect film in r²SCAN, the same here in r²SCAN, LAK and HSE06, and η here in r²SCAN", "rows": ["O 109 (Ga3) 1.97 6.12 5.52 5.26 5.69 0.49", "O 114 (InGa2) 2.41 5.48 5.64 5.32 5.86 0.46", "Ga 47 (5 O) 2.45 -11.8 10.5 10.9 10.9 0.97", "O 158 (InGa2) 2.61 5.97 5.08 4.69 5.31 0.55", "Ga 40 (4 O) 2.71 -11.4 -12.2 -12.2 -12.7 0.79", "Ga 59 (5 O) 2.78 23.8 22.2 22.2 22.7 0.24", "Ga 29 (5 O) 2.96 -23.1 21.7 21.8 22.3 0.53", "O 111 (InGa2, was InGa3) 3.02 -2.91 -2.78 -2.62 -2.89 0.25", "O 76 (InGa3) 3.07 4.83 3.79 3.65 3.82 0.79", "O 97 (InGa2) 3.11 6.27 6.42 6.07 6.62 0.28", "O 131 (Ga3) 3.21 3.98 3.83 3.60 3.98 0.58", "Ga 60 (5 O) 3.28 -16.4 -13.7 -13.8 -14.2 0.57", "Ga 33 (4 O) 3.32 -18.9 -17.3 -17.3 -17.9 0.60", "O 147 (Ga3) 3.52 6.04 6.05 5.67 6.27 0.29", "O 151 (InGa2) 3.59 4.15 4.58 4.34 4.76 0.34", "O 89 (In2Ga2) 3.71 2.55 1.96 1.92 -1.97 0.93", "O 113 (In2Ga2) 3.73 2.77 3.68 3.55 3.75 0.23", "O 140 (In2Ga2) 3.77 3.10 -1.92 -1.80 -2.01 0.94", "O 145 (Ga3) 3.78 4.92 5.57 5.24 5.78 0.53", "O 138 (InGa2) 3.82 4.97 4.68 -4.40 4.87 0.98"]}, "run_times": ["r²SCAN ground state, with core levels and field gradients, in VASP, 2 runs (180 to 181 atoms): 533 to 917 s each on 16 vCPUs (AMD EPYC).", "LAK ground state, with core levels and field gradients, in VASP (181 atoms): 784 s on 16 vCPUs (Intel Xeon).", "HSE06 ground state, with core levels and field gradients, in VASP (181 atoms): 2,593 s on 16 vCPUs (AMD EPYC)."]}